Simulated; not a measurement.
{"formula": "Sr3GaTi2O9", "space_group": "P-3m1", "property": "band gap", "method": {"name": "HSE06, without phonons or spin–orbit coupling", "program": "dft", "known_error": "In our tests HSE06 and r²SCAN disagreed on which magnets are half-metals, as on Co₂MnSi and Co₂FeSi, and we have no test of one spin's gap against measurement."}, "notes": ["HSE06 exaggerates a metal's splitting of the spins, and can make a half-metal of one that really has no such gap, or no moments.", "The calculation keeps the crystal's symmetry, so it could miss a gap that needs orbitals or charges to order, or atoms to pair.", "The remaining notes are on the crystal's structure and ground state.", "r²SCAN can give a metal moments that are too large, or that the real one lacks, and can choose the wrong order."], "caution": "The crystal's structure or ground state is in some doubt; see the notes after the results.", "structure": {"cell": {"a": 5.524, "c": 6.767}, "sites": [["Sr", "1a", 0, 0, 0], ["Sr", "2d", "1/3", "2/3", 0.333], ["Ga", "1b", 0, 0, 0.5], ["Ti", "2d", "1/3", "2/3", 0.8265], ["O", "3e", 0.5, 0, 0], ["O", "6i", 0.1673, 0.8327, 0.6681]], "relaxed_in": "r²SCAN", "starting_structure": "a calculated one from the Alexandria database"}, "values": {"band_gap_eV": 0.0, "gap_of_one_spin_eV": 4.55, "sizes_of_the_largest_moments_within_atomic_spheres_μB": {"O": 0.14}}, "ground_state": {"method": "r²SCAN", "program": "dft", "energy_above_hull_meV_per_atom": 42, "band_gap_eV": 0.0, "magnetic_order": "ferromagnetic", "kind_of_order_is_decided_in_this_method": false}, "notes_on_the_results": {"notes": ["It is a half-metal in HSE06: the majority spin has a gap of 4.55 eV, with the Fermi level about 0.3 eV above the gap's lower edge.", "In r²SCAN it isn't a half-metal.", "The remaining notes are on the crystal's structure and ground state.", "The magnetic order is undecided, since the lowest states are too close to rank with confidence.", "The ground state's Fermi level lies about 0.3 eV below a gap of about 2.9 eV, with 1 hole between them for every 15 atoms. The crystal's carriers and moments are those of holes in its anions' p bands. A functional without exact exchange spreads such holes too far, and so can a hybrid on the same symmetric structure. A real crystal would probably trap them, on single anions or in bonds between two, and not be a magnetic metal."]}, "run_times": {"this_property": ["HSE06 single point with band energies (15 atoms, 100 k-points, bands at 9 k-points, spin-polarised): 77 s on 16 vCPUs (AMD EPYC).", "PBEsol+U single point (15 atoms, 18 k-points, spin-polarised): 7 s on 4 vCPUs (AMD EPYC).", "HSE06 single point (15 atoms, 100 k-points, spin-polarised): 55 s on 16 vCPUs (AMD EPYC).", "Together these used 36 vCPU-minutes."]}}